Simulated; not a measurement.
{"formula": "Na3PaSe4", "space_group": "Cmmm", "property": "band gap", "method": {"name": "HSE06, without phonons or spin–orbit coupling, but for the values that name the coupling", "program": "dft", "known_error": "In our three tests on gaps that end in an empty f level, HSE06 without spin–orbit coupling lay 0 to 1.1 eV above the measured optical gap."}, "notes": ["HSE06's band edges were sought on its k-mesh, at points where the ground state's bands lie at or near their edges, and where its own levels pointed to a narrower gap. So a place that symmetry doesn't fix is usually taken from those bands, and is only rough.", "The change that spin–orbit coupling makes to the gap is from HSE06 made self-consistent with it.", "Coordinates of k are in the reciprocal axes of the conventional cell.", "The remaining notes are on the crystal's structure and ground state.", "Few compounds of Pa have been made, so a missing competing phase is likelier than usual."], "caution": "The crystal's structure or ground state is in some doubt; see the notes after the results.", "values": {"band_gap_eV": 2.27, "gap_type": "indirect", "valence_top_at": "near k = (0, 0.5, 0)", "conduction_bottom_at": "zone-boundary point k = (0, 1, 0.5)", "least_direct_gap_eV": 2.35, "least_direct_gap_at": "zone-boundary point k = (0, 1, 0.5)", "band_gap_with_spin_orbit_eV": 2.08, "least_direct_gap_with_spin_orbit_eV": 2.18}, "structure": {"cell": {"a": 8.341, "b": 11.581, "c": 4.211}, "sites": [["Na", "2a", 0, 0, 0], ["Na", "4f", 0.25, 0.25, 0.5], ["Pa", "2b", 0.5, 0, 0], ["Se", "4h", 0.2702, 0, 0.5], ["Se", "4i", 0, 0.2679, 0]], "relaxed_in": "r²SCAN+rVV10", "starting_structure": "a calculated one from the Open Quantum Materials Database"}, "ground_state": {"method": "r²SCAN+rVV10", "program": "dft", "energy_above_hull_meV_per_atom": 28, "band_gap_eV": 1.41, "band_gap_with_spin_orbit_eV": 1.2, "magnetic_order": "none"}, "notes_on_the_results": {"notes": ["The remaining notes are on the crystal's structure and ground state.", "The crystal lies 28 meV per atom above another structure of this formula, one built by analogy with a form of Li₃PaSe₄, in space group P2/c."]}, "run_times": {"this_property": ["HSE06 single point with band energies, 2 runs (8 atoms): 19 s (16 k-points, bands at 2 k-points) and 89 s (105 k-points, bands at 10 k-points) on 16 vCPUs (AMD EPYC).", "HSE06+SOC single point with band energies (8 atoms, 16 k-points, bands at 2 k-points): 85 s on 16 vCPUs (AMD EPYC).", "Together these used 51 vCPU-minutes."]}}